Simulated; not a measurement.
{"formula": "CuCrAsO6", "space_group": "P4_2nm", "property": "electric field gradients and quadrupole couplings", "method": {"name": "r²SCAN+U (U = 3 eV on Cu and 1 eV on Cr)", "program": "dft", "known_error": "In our tests on 74 crystals, none a known magnet or with a U, 83 quadrupole couplings lay typically 10% from the measured ones, but small ones can be far off, and in four salts with nearly degenerate d orbitals Fe's Mössbauer splittings were mostly 1.6 to 3 times too large."}, "notes": ["The gradients are for atoms at rest. Vzz is the tensor's principal value of largest size. A coupling is the size of eQVzz/h, for the isotope's tabulated quadrupole moment Q (Stone, IAEA, INDC(NDS)-0833, 2021). A site's number counts its element's sites in the structure's order.", "The gradients are those of the magnetic state, whose order, uneven filling of the orbitals or slight distortion can give a site a gradient or an asymmetry that the structure's symmetry forbids. Where it makes a site's atoms differ, the largest is given. An NQR line leaves out the hyperfine field of that order, which would split it.", "The remaining notes are on the crystal's structure and ground state.", "In our tests on ten oxides and oxychlorides of divalent Cu, the gap in r²SCAN with a U missed measured ones by 0.4 eV on average, and was from 1.0 too narrow to 0.4 too wide.", "r²SCAN+U can choose the wrong magnetic order, or give one to a crystal that really has none."], "caution": "Some of these results are doubtful; see the notes after them.", "values": {"sites": {"Cu": {"Vzz_1e21_V_per_m2": 0.2, "asymmetry": 0.63, "Vzz_axis": "at right angles to c", "isotope": "63Cu", "quadrupole_coupling_size_MHz": 1.08, "highest_NQR_line_MHz": 0.576}, "Cr": {"Vzz_1e21_V_per_m2": -8.48, "asymmetry": 0.15, "isotope": "53Cr", "quadrupole_coupling_size_MHz": 30.8, "highest_NQR_line_MHz": 15.4}, "As": {"Vzz_1e21_V_per_m2": 1.21, "asymmetry": 0.95, "isotope": "75As", "quadrupole_coupling_size_MHz": 9.08, "highest_NQR_line_MHz": 5.18}, "O1": {"Vzz_1e21_V_per_m2": -11.6, "asymmetry": 0.66, "isotope": "17O", "quadrupole_coupling_size_MHz": 7.17, "highest_NQR_line_MHz": 2.01}, "O2": {"Vzz_1e21_V_per_m2": -10.2, "asymmetry": 0.66, "isotope": "17O", "quadrupole_coupling_size_MHz": 6.3, "highest_NQR_line_MHz": 1.76}, "O3": {"Vzz_1e21_V_per_m2": -11.4, "asymmetry": 0.85, "isotope": "17O", "quadrupole_coupling_size_MHz": 7.08, "highest_NQR_line_MHz": 1.92}}}, "structure": {"cell": {"a": 4.401, "c": 8.712}, "sites": [["Cu", "2a", 0, 0, 0], ["Cr", "2a", 0, 0, 0.3314], ["As", "2a", 0, 0, 0.6648], ["O", "4c", 0.1877, 0.1877, 0.5038], ["O", "4c", 0.1971, 0.1971, 0.8228], ["O", "4c", 0.2068, 0.2068, 0.1708]], "relaxed_in": "r²SCAN+U (U = 3 eV on Cu and 1 eV on Cr)", "starting_structure": "a calculated one from the Alexandria database"}, "ground_state": {"method": "r²SCAN+U", "program": "dft", "energy_above_hull_meV_per_atom": 96, "magnetic_order": "ferrimagnetic"}, "notes_on_the_results": {"notes": ["By Löwdin's projections, Cu's d orbitals hold 9.01 electrons, and dxy + dx²−y² − (dxz + dyz)/2 − dz² is −0.05, with z along the axis of Vzz. These counts move charge from anions to cations, so they compare only between sites with like neighbours, and to about 0.03 electron. A positive imbalance makes Vzz more positive, but uneven p orbitals, which aren't counted, often outweigh it.", "Where the asymmetry is near 1, Vzz's sign and axis say little.", "The remaining notes are on the crystal's structure and ground state.", "The electrons with a U may settle in several states, and this is the lowest that a search found in this cell."]}, "run_times": {"this_property": ["r²SCAN+U single point with electric field gradients (18 atoms, 288 k-points, spin-polarised): 30 s on 16 vCPUs (AMD EPYC).", "r²SCAN+U single point (18 atoms, 288 k-points, spin-polarised): 37 s on 16 vCPUs (AMD EPYC).", "Together these used 18 vCPU-minutes."]}}